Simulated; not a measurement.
{"formula": "Ce7TcBr12", "space_group": "R-3", "property": "electric field gradients and quadrupole couplings", "method": {"name": "r²SCAN+U (U = 1 eV on Ce)", "program": "dft", "known_error": "In our tests on 74 crystals, none a known magnet or with a U, 83 quadrupole couplings lay typically 10% from the measured ones, but small ones can be far off, and in four salts with nearly degenerate d orbitals Fe's Mössbauer splittings were mostly 1.6 to 3 times too large."}, "notes": ["The gradients are for atoms at rest. Vzz is the tensor's principal value of largest size. A coupling is the size of eQVzz/h, for the isotope's tabulated quadrupole moment Q (Stone, IAEA, INDC(NDS)-0833, 2021). A site's number counts its element's sites in the structure's order.", "Spin–orbit coupling is left out, which can move the gradients at and beside Ce. In our tests it moved some heavy elements' by next to nothing, and Bi's in Bi₂Se₃ by over half.", "The gradients are those of the magnetic state, whose order, uneven filling of the orbitals or slight distortion can give a site a gradient or an asymmetry that the structure's symmetry forbids. Where it makes a site's atoms differ, the largest is given. An NQR line leaves out the hyperfine field of that order, which would split it.", "The remaining notes are on the crystal's structure and ground state.", "r²SCAN+U can choose the wrong magnetic order, or give one to a crystal that really has none."], "caution": "Some of these results are doubtful; see the notes after them.", "values": {"sites": {"Ce1": {"Vzz_1e21_V_per_m2": null}, "Ce2": {"Vzz_1e21_V_per_m2": null}, "Tc": {"Vzz_1e21_V_per_m2": -0.16, "asymmetry": 0.23, "isotope": "99Tc", "quadrupole_coupling_size_MHz": 0.488, "highest_NQR_line_MHz": 0.081}, "Br1": {"Vzz_1e21_V_per_m2": -8.98, "asymmetry": 0.87, "Vzz_axis": "at 88° to its shortest bond (to Ce)", "isotope": "79Br", "quadrupole_coupling_size_MHz": 67.0, "highest_NQR_line_MHz": 37.5}, "Br2": {"Vzz_1e21_V_per_m2": 1.66, "asymmetry": 0.41, "Vzz_axis": "at 37° to its shortest bond (to Ce)", "isotope": "79Br", "quadrupole_coupling_size_MHz": 12.4, "highest_NQR_line_MHz": 6.38}}}, "structure": {"cell": {"a": 15.339, "c": 10.851}, "sites": [["Ce", "3a", 0, 0, 0], ["Ce", "18f", 0.0405, 0.1655, 0.3531], ["Tc", "3b", 0, 0, 0.5], ["Br", "18f", 0.021, 0.5826, 0.1592], ["Br", "18f", 0.0443, 0.1745, 0.8318]], "relaxed_in": "r²SCAN+U (U = 1 eV on Ce)", "starting_structure": "a calculated one from the Alexandria database"}, "ground_state": {"method": "r²SCAN+U", "program": "dft", "energy_above_hull_meV_per_atom": 0, "magnetic_order": "antiferromagnetic"}, "notes_on_the_results": {"notes": ["In 10²¹ V/m², Vzz comes out as −0.65 (asymmetry 0.06) at Ce1 and +2.98 (asymmetry 0.56) at Ce2. That isn't given as a value, since the f shell may be partly filled, and this calculation can't be relied on for which of its orbitals are filled.", "By Löwdin's projections, Br1's p orbital along the axis of Vzz holds 1.88 electrons, and the two across it 1.77 each on average; Br2's p orbital along the axis of Vzz holds 1.78 electrons, and the two across it 1.80 each on average. These counts move charge from anions to cations, so they compare only between sites with like neighbours, and to about 0.03 electron. In our tests an imbalance of under 0.2 electron followed the gradient poorly.", "At Tc, a coarser mesh of k-points may change the gradient by up to a quarter, or by 0.04 × 10²¹ V/m² where it is small.", "Where the asymmetry is near 1, Vzz's sign and axis say little.", "The remaining notes are on the crystal's structure and ground state.", "The lowest calculated mixture of competing phases rests on the fitted energy of Ce, with which that metal's compounds are usually off by 0.1 eV for each of its atoms, and seldom by over 0.3. Alloys and other metal-rich compounds of Ce are left out in r²SCAN+U, and one of them might lower the mixture.", "The electrons with a U may settle in several states, and this is the lowest that a search found in this cell.", "The ground state's Fermi level lies less than 0.1 eV above a gap of about 0.7 eV, with 2 electrons between them for every 40 atoms.", "The crystal comes out as a metal with its U, which suits insulators: a U favours moments, and an order of charges or orbitals that would open a gap can be missed."]}, "run_times": {"this_property": ["r²SCAN+U single point with electric field gradients, with its SCF unconverged (40 atoms, 80 k-points, spin-polarised): 33 min on 32 vCPUs (Intel Xeon).", "r²SCAN+U single point with electric field gradients (40 atoms, 80 k-points, spin-polarised): 11 min on 32 vCPUs (AMD EPYC).", "r²SCAN+U single point with electric field gradients (40 atoms, 48 k-points, spin-polarised): 30 min on 16 vCPUs (Intel Xeon).", "r²SCAN+U single point, with its SCF unconverged (40 atoms, 80 k-points, spin-polarised): 28 min on 32 vCPUs (AMD EPYC).", "r²SCAN+U single point (40 atoms, 80 k-points, spin-polarised): 70 min on 32 vCPUs (Intel Xeon).", "Together these used 84 vCPU-hours."]}}